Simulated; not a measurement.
{"formula": "CaIr3Si7", "space_group": "R-3c", "property": "surface energy and work function", "of": {"face": "(0 0 0 1)", "termination": "half a plane of Ca, with 3 Si at 0.59 Å beneath it as cut"}, "method": {"name": "r²SCAN on a slab", "program": "dft", "known_error": "In our r²SCAN tests, work functions were 0.2 eV too low on average and up to 0.7 (37 faces of 16 crystals), and five elements' mean surface energies within 21% of measurement; compounds' are untested."}, "notes": ["The surface stress is rough: in our test on one face of a metal, it went from 0.8 to 1.9 N/m with the mesh and the thickness.", "The cut leaves half of one plane on each side, and a face that ends in a whole plane can have very different values.", "The cut breaks 12.0 Ca–Si (3.12 to 3.19 Å), 12.0 Ir–Si (2.45 Å) and 6.0 Ca–Ir (3.07 Å) bonds per nm², for the two new faces together.", "The slab is bare and stoichiometric. A learned potential (PET-OMat) chose its cut and starting positions, from which r²SCAN relaxed it. A reconstruction may have been missed, and no other thickness was tried.", "The values leave out spin–orbit coupling."], "structure": {"cell": {"a": 7.601, "c": 20.002}, "sites": [["Ca", "6b", 0, 0, 0], ["Ir", "18e", 0.3206, 0, 0.25], ["Si", "6a", 0, 0, 0.25], ["Si", "36f", 0.0129, 0.2016, 0.1372]], "relaxed_in": "r²SCAN", "starting_structure": "a calculated one from the Materials Project", "slab": {"atoms": 88, "thickness_A": 13.3, "surface_cell": {"a": 7.6, "b": 13.16, "gamma": 90.0}}}, "values": {"surface_energy_J_per_m2": 1.68, "work_function_eV": 4.11, "tensile_surface_stress_averaged_over_directions_N_per_m": 1.2, "outer_atoms_move_out_from_slab_middle_A": {"Ca": -0.01}}, "ground_state": {"method": "r²SCAN", "program": "dft", "energy_above_hull_meV_per_atom": 0, "magnetic_order": "none"}, "notes_on_the_results": {"notes": ["Another cut of this face gives 1.69 J/m², as the mean of its two sides."]}, "run_times": {"this_property": ["The learned potential PET-OMat, first guess at the structure, which DFT may not use (22 atoms): 16 s on 4 vCPUs (AMD EPYC).", "The learned potential PET-OMat, screening and relaxations of candidate slabs, 3 runs (at most 112 atoms): from 2.3 min (1 face) to 6.6 min (14 faces) on 16 vCPUs (AMD EPYC), summing to 12 min.", "r²SCAN relaxation in a fixed cell, 7 runs (cell with vacuum): from 27 s (44 atoms, 25 k-points, 5 steps) to 4.4 min (88 atoms, 15 k-points, 7 steps) on 16 vCPUs (AMD EPYC), summing to 17 min.", "r²SCAN single point, 12 runs: from 28 s (22 atoms, 640 k-points) to 5.4 min (88 atoms, 35 k-points, cell with vacuum) on 16 vCPUs (AMD EPYC), summing to 30 min.", "Together these used 16 vCPU-hours.", "These runs were for 7 cuts of its faces together."]}}